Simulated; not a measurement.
{"formula": "Zr3Cu2Zn3", "space_group": "P-62m", "property": "orbital make-up of the electronic states", "method": {"name": "r²SCAN, with Löwdin's projections of the states", "program": "our DFT code", "known_error": "In our tests on 61 crystals, our DFT code and VASP agreed within 0.05 eV on a centre and 1 point on a share nine times in ten, but another choice of orbitals often changes a share by 10 to 60% of itself, and typically moves a centre by 0.1 eV, or by 0.3 for an early metal's d and 0.7 for a metal's p."}, "notes": ["Our DFT code projects the states on free atoms' orbitals, made orthogonal by Löwdin's method, and our own script averages over energy, so counts and shares are approximate.", "A shell's centre is the mean energy of the middle 80% of its filled states, over all its element's atoms, and its marks are the means around their 10% and 90% points. Its count includes its share of the bonds, so a formally empty shell has one too.", "In our tests against measurement (in arXiv:1505.05245 and arXiv:2007.11150), r²SCAN put the d states of Zn and Cd 1.6 to 3.2 eV too high.", "Energies are from the Fermi level, and states are counted down to −12 eV, or −17 for Zr 4d and Zn 3d. A shell may have gaps between its marks, so its centre is a mean and needn't be a level. Weight in a distant band can pull a mark far out, and the centre too.", "Densities of states are of both spins, and are converged to about 5%, except beside narrow peaks and in dips. Those at the Fermi level are averaged over about 0.1 eV, so beside a steep edge they take in its tail.", "The rest of the states lies in shells that aren't named, such as most elements' outer s, or in no orbital, as between the atoms. Most metals' empty p shells aren't projected on, so their neighbours' counts and shares take in part of that weight."], "values": {"filled_shells": {"Zr 4d": {"electrons_per_atom": 3.4, "centre_eV": -1.83, "lower_mark_eV": -5.0, "upper_mark_eV": -0.2}, "Cu 3d": {"electrons_per_atom": 9.6, "centre_eV": -3.65, "lower_mark_eV": -4.2, "upper_mark_eV": -2.9}, "Zn 3d": {"electrons_per_atom": 9.9, "centre_eV": -7.14, "lower_mark_eV": -7.4, "upper_mark_eV": -6.9}}, "states_at_the_fermi_level_per_eV_per_atom": 0.94, "mean_states_per_eV_per_atom_in_ranges_from_the_fermi_level": {"−1.5 to 0 eV": 0.74, "−0.3 to 0 eV": 1.09, "0 to 0.3 eV": 0.86, "0 to 1.5 eV": 0.64}, "shares_at_the_fermi_level_percent": {"Zr 4d": 70, "Cu 3d": 7, "Zn 3d": 1, "the rest": 22}, "states_at_the_fermi_level_per_eV_per_atom_of_its_element": {"Zr 4d": 1.76, "Cu 3d": 0.28, "Zn 3d": 0.021}}, "structure": {"cell": {"a": 6.636, "c": 3.606}, "sites": [["Zr", "3f", 0.3964, 0, 0], ["Cu", "2d", "1/3", "2/3", 0.5], ["Zn", "3g", 0.7641, 0, 0.5]], "relaxed_in": "r²SCAN", "starting_structure": "a calculated one from the Alexandria database"}, "ground_state": {"method": "r²SCAN", "program": "our DFT code", "energy_above_hull_meV_per_atom": 102, "magnetic_order": "none"}, "notes_on_the_results": {"notes": ["Within 1.5 eV of the Fermi level the density of states, per eV and atom and averaged over about 0.1 eV, is highest (1.14) at −0.20 eV. It stays above half of that from −0.78 to +0.33 eV. Within 1.5 eV of the Fermi level it is lowest (0.26) at +0.80 eV."]}, "run_times": {"this_property": ["Our DFT code, r²SCAN single point with density of states (8 atoms, 360 k-points, 2,592-point k-mesh for the density of states): 62 s on 4 vCPUs (AMD EPYC)."]}}